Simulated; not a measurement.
{"formula": "Mg2Ag2Al", "space_group": "Immm", "property": "optical response and colour of a metal", "method": {"name": "r²SCAN", "program": "dft", "known_error": "In our tests on 21 metals, its reflectance near 633 nm missed the measured one by 4 percentage points in the median, but by 19 to 28 in copper, TiN and AuAl₂, and in an earlier test by 38 in VN."}, "notes": ["The spectrum is that of independent particles, without local fields or spin–orbit coupling. The free electrons' damping isn't calculated, but taken as 0.1 eV. The transitions between bands are smeared by 0.1 eV, and their lifetimes, which would smooth peaks and dips, are left out.", "A reflectance is a flat surface's at normal incidence, and the colour is that of its mirror reflection in daylight. They and ε are means over polarisations. The film is free-standing and has that mean ε, and the sunlight is AM1.5G. The sphere is far smaller than the wavelength, and a value for a range is a mean over photon energy. The dip is the lowest clear local minimum from 390 to 750 nm, and its place is only rough.", "r²SCAN puts the filled d bands of Ag too high, so any transitions from them begin too low, in a true metal by some tenths of an eV.", "The lowest plasmon is taken as the first energy at which ε₁ rises through zero with an ε₂ under 2, or under 5 if that zero is sharp. The strongest peak of energy loss can lie far higher. Over 8 eV ε₁ often grazes zero, so the plasmon can be many eV wide, and another zero could have counted. Its energy hasn't been tested against measurement."], "values": {"unscreened_plasma_energy_of_free_electrons_eV": 6.62, "least_unscreened_plasma_energy_over_polarisations_eV": 5.25, "polarisation_of_plasmon_and_onset": "along a", "lowest_plasmon_eV": 10.42, "interband_onset_eV": null, "reflectance_percent": {"450 nm": 72, "550 nm": 61, "633 nm": 60, "650 nm": 61}, "permittivity_at_633_nm": {"ε1": -4.4, "ε2": 16}, "dip_in_reflectance": {"wavelength_nm": 590, "reflectance_percent": 58}, "interband_ε2": {"0.5 eV": 60, "0.75 eV": 53, "1 eV": 30, "1.25 eV": 21, "1.5 eV": 15, "2 eV": 16, "3 eV": 10, "5 eV": 2.3}, "plasmonic_quality_−ε1/ε2_at_633_nm": 0.28, "colour_CIELAB": {"L*": 83, "a*": 0, "b*": -8, "C*": 8}, "sunlight_absorbed_by_an_opaque_piece_percent": 26, "daylight_through_a_10_nm_film_percent": 20, "width_of_hyperbolic_range_eV": 0.0, "absorption_of_a_small_sphere_in_water_um2_per_um3": {"400 to 700 nm": 12, "700 to 1350 nm": 4.2}, "mean_interband_ε2_from_800_to_2500_nm": 34}, "structure": {"cell": {"a": 4.36, "b": 5.538, "c": 7.914}, "sites": [["Mg", "4i", 0, 0, 0.3107], ["Ag", "4g", 0, 0.2569, 0], ["Al", "2b", 0, 0.5, 0.5]], "relaxed_in": "r²SCAN", "starting_structure": "a calculated one from the Alexandria database"}, "ground_state": {"method": "r²SCAN", "program": "dft", "energy_above_hull_meV_per_atom": 64, "magnetic_order": "none"}, "notes_on_the_results": {"notes": ["The free electrons' plasma energy is 6.62 eV (8.1 along a, 6.2 along b and 5.3 along c). The plasmon is given for light polarised along a, where the crystal conducts best. With the transitions between bands, the lowest plasmon lies at 10.42 eV, where that polarisation's ε₁ rises through zero and ε₂, with the free electrons' part, is 0.93.", "Up to 8 eV, the mean ε₂ of the transitions between bands has a local peak of 24 at 2.3 eV. For light polarised along a, the ε₂ of the transitions between bands is already over 1 at 0.3 eV, the lowest energy that is looked at, so no onset is given. A clear window, in which it stays under 1 just above the plasmon, is looked for only where the plasmon lies under 5 eV.", "At 633 nm, by axis, ε is −8.6 + 10i along a, 5.5 + 20i along b and −10 + 17i along c. Depending on the polarisation, it reflects 65% along a, 50% along b and 65% along c, a contrast of 15 points.", "Between 0.5 and 5 eV, a small sphere of it in water absorbs with its most prominent peak at 2.04 eV, where its cross-section for each volume is 13 μm² per μm³ and ε is −6.4 + 11i for the polarisation that absorbs most. By 5 eV that cross-section has risen further, to 216. The sphere's plasmon needs ε₁ near −3.5 and a small ε₂.", "From 1.75 eV to 2.20 eV, ε₁ is negative for one polarisation and positive for another. But to count as hyperbolic it has to be larger in size than ε₂ in both, and no such range is 0.05 eV wide. Within that stretch it comes nearest at 1.92 eV, where ε is −9.7 + 9.9i along a, 5.1 + 19i along b and −11 + 17i along c.", "The remaining notes are on the crystal's structure and ground state.", "The crystal's relaxation began in space group C2/m with 5 atoms in the primitive cell, and ended within 0.03 Å of the higher symmetry of space group Immm."]}, "run_times": {"this_property": ["r²SCAN single point with independent-particle optics (5 atoms, 600 k-points, 61 bands, k·p interpolation between the k-points): 83 s on 4 vCPUs (Intel Xeon)."]}}